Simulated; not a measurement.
{"formula": "Sr0.625Ba0.375Gd2O4", "space_group": "Pnma", "property": "random alloy", "of": {"alloy": "Sr1-xBaxGd2O4", "x": 0.375}, "method": {"name": "r²SCAN on a special quasirandom cell of 112 atoms, at 0 K and without the entropy of mixing; the gap is HSE06's without spin–orbit coupling, from that cell's highest filled level to its lowest empty one", "program": "The DFT code, and icet 4.0 for the arrangement", "known_error": "In our tests on crystals other than halides to which it gave 4 to 6 eV, HSE06 missed 14 measured band gaps by 0.4 eV on average, nearly always too narrow, and 28 edges of absorption by as much, either way."}, "notes": ["The gap is that of one small arrangement, whose outermost levels may lie on a few atoms, so it can differ in a larger cell.", "In our tests two codes' mixing energies differed by up to 1.3 meV per atom, which here would be 0.04 eV in the interaction parameter.", "r²SCAN can choose the wrong magnetic order for an end member, or give one to a crystal that really has none."], "values": {"band_gap_eV": 4.91, "mixing_energy_meV_per_atom": 4.5, "interaction_parameter_eV_per_shared_site": 0.133, "formation_energy_eV_per_atom": -3.494, "net_spin_moment_μB_per_atom": 0.0, "mean_sizes_of_spin_moments_in_atomic_spheres_μB": {"Gd": 6.84}, "density_g_per_cm3": 7.4, "volume_Å3_per_atom": 15.54, "volume_above_vegards_law_percent": 0.2}, "structure": {"cell": {"a": 10.282, "b": 3.487, "c": 12.138}, "sites": [[{"Sr": 0.625, "Ba": 0.375}, "4c", 0.252, 0.25, 0.1483], ["Gd", "4c", 0.421, 0.25, 0.3885], ["Gd", "4c", 0.4239, 0.25, 0.8885], ["O", "4c", 0.0131, 0.25, 0.2836], ["O", "4c", 0.1249, 0.25, 0.519], ["O", "4c", 0.2124, 0.25, 0.8263], ["O", "4c", 0.4273, 0.25, 0.5773]], "relaxed_in": "r²SCAN", "starting_structure": "one between the relaxed SrGd2O4 and BaGd2O4, both begun in the structure of SrGd2O4, which is a measured one from the Crystallography Open Database"}, "ground_state": {"method": "r²SCAN", "program": "dft", "energy_above_hull_meV_per_atom": 4}, "notes_on_the_results": {"notes": ["The cell's spins were started in the antiferromagnetic order that was found for SrGd2O4. No other start was tried, so a lower state may exist, and a real alloy's spins may be disordered. The mixing energy is taken from each end member's own lowest state, which for BaGd2O4 is antiferromagnetic.", "The structure is the supercell's average, in SrGd2O4's symmetry, and the atoms lie up to 0.09 Å from its sites. A learned potential took the relaxation's first steps, and DFT finished it.", "The formation energy is relative to bcc Ba, fcc Sr (ferromagnetic in r²SCAN, unlike the real metal; the moments lower that metal by about 8 meV per Sr atom), ferromagnetic hcp Gd and O₂ molecules."]}, "run_times": {"this_property": ["The learned potential PET-OMat, first guess at the structure, which DFT may not use, 2 runs (28 atoms): 11 to 12 s each on 4 vCPUs (AMD EPYC).", "r²SCAN single point, 14 runs (28 atoms, spin-polarised): from 27 s (24 k-points, light settings) to 2.5 min (108 k-points) on 4 vCPUs, summing to 11 min.", "r²SCAN single point, 44 runs (spin-polarised): from 8 s (28 atoms, 24 k-points, light settings) to 61 s (28 atoms, 108 k-points) on 16 vCPUs (AMD EPYC), summing to 11 min.", "r²SCAN relaxation, 2 runs (28 atoms, spin-polarised): 60 s (24 k-points, 5 steps) and 76 s (20 k-points, 6 steps) on 4 vCPUs (Intel Xeon 6975P-C).", "r²SCAN single point with band energies (28 atoms, 108 k-points, bands at 52 k-points, spin-polarised): 5.4 min on 4 vCPUs (Intel Xeon 6975P-C).", "r²SCAN single point with band energies (28 atoms, 108 k-points, bands at 4 k-points, spin-polarised): 36 s on 16 vCPUs (AMD EPYC).", "r²SCAN single point, 12 runs (28 atoms, 24 k-points, spin-polarised): from 31 s (light settings) to 50 s on 4 vCPUs (AMD EPYC), summing to 8.8 min.", "r²SCAN single point, 47 runs (spin-polarised): from 8 s (28 atoms, 24 k-points, light settings) to 6.9 min (112 atoms, 24 k-points) on 16 vCPUs (AMD EPYC), summing to 21 min.", "r²SCAN relaxation, 3 runs (spin-polarised, 5 steps): from 20 s (28 atoms, 12 k-points) to 4.2 min (112 atoms, 8 k-points) on 16 vCPUs (AMD EPYC), summing to 4.9 min.", "r²SCAN single point with band energies, 4 runs (spin-polarised): from 49 s (28 atoms, 108 k-points, bands at 4 k-points) to 21 min (112 atoms, 24 k-points, bands at 55 k-points) on 16 vCPUs (AMD EPYC), summing to 32 min.", "The learned potential PET-OMat, relaxations of the shaken end members, with the choice of their supercell (112 atoms): 45 s on 4 vCPUs (AMD EPYC).", "icet and the learned potential PET-OMat, search for a special quasirandom structure, and its relaxation to start DFT from (112 atoms): 89 s on 4 vCPUs (AMD EPYC).", "HSE06 single point (112 atoms, 2 k-points, spin-polarised): 2.2 min on 32 vCPUs (AMD EPYC).", "Together these used 22 vCPU-hours.", "Its runs, timed or not, include those on its pure end members."]}}